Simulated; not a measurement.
{"formula": "Na2Se2O7", "space_group": "P-1", "property": "elastic stiffness", "method": {"name": "r²SCAN, from the stresses under strains of about 1% with the atoms relaxed, at 0 K", "program": "dft", "known_error": "In our tests of r²SCAN on semiconductors and insulators without moments, the bulk modulus was typically 6% from the measured one (167 crystals), and the shear modulus 4%, mostly too high (57)."}, "notes": ["The constants are the independent ones, in Voigt's notation, with x along a and y in the plane of a and b.", "The first three moduli are a polycrystal's, as Hill's means of Reuss's and Voigt's bounds, and they give the sound speeds and the Debye temperature. The hydrostatic bulk modulus is a single crystal's, in the limit of zero pressure. The minimum conductivity is Cahill's estimate of what vibrations alone would carry in the same solid fully disordered, at high temperature, and isn't the crystal's.", "An elastically stable crystal can still have unstable vibrations.", "The remaining notes are on the crystal's structure and ground state.", "The gap in r²SCAN is typically 20 to 30% too narrow, by our tests."], "caution": "The crystal's structure or ground state is in some doubt; see the notes after the results.", "structure": {"cell": {"a": 6.974, "b": 6.96, "c": 7.053, "alpha": 82.28, "beta": 65.88, "gamma": 81.57}, "sites": [["Na", "2i", 0.2305, 0.3517, 0.3974], ["Na", "2i", 0.2449, 0.9293, 0.7653], ["Se", "2i", 0.2516, 0.8615, 0.2802], ["Se", "2i", 0.3058, 0.4033, 0.8627], ["O", "2i", 0.1468, 0.4239, 0.1019], ["O", "2i", 0.1329, 0.6904, 0.4489], ["O", "2i", 0.132, 0.9701, 0.1352], ["O", "2i", 0.2452, 0.2727, 0.7267], ["O", "2i", 0.3337, 0.0085, 0.3861], ["O", "2i", 0.4056, 0.6016, 0.7363], ["O", "2i", 0.4785, 0.7477, 0.0873]], "relaxed_in": "r²SCAN", "starting_structure": "a calculated one from the Materials Project"}, "values": {"bulk_modulus_GPa": 29.8, "shear_modulus_GPa": 15.8, "young_modulus_GPa": 40.3, "poisson_ratio": 0.27, "elastically_stable": true, "elastic_constants_GPa": {"C11": 43.4, "C12": 19.6, "C13": 18.7, "C22": 72.7, "C23": 12.6, "C33": 58.3, "C44": 12.9, "C55": 18.6, "C66": 15.0, "C14": 1.9, "C15": 1.5, "C16": -3.2, "C24": -0.5, "C25": -2.8, "C26": 2.6, "C34": -2.0, "C35": 11.4, "C36": 0.2, "C45": 2.1, "C46": -2.2, "C56": 4.2}, "density_g_per_cm3": 3.41, "hydrostatic_bulk_modulus_GPa": 28.8, "bulk_modulus_bounds_GPa": [28.8, 30.7], "shear_modulus_bounds_GPa": [14.1, 17.5], "universal_anisotropy_index": 1.3, "bulk_over_shear_modulus": 1.88, "young_moduli_along_x_y_z_GPa": [32.6, 60.5, 41.8], "linear_compressibilities_along_x_y_z_per_TPa": [15.0, 7.0, 12.7], "longitudinal_sound_speed_km_per_s": 3.86, "transverse_sound_speed_km_per_s": 2.15, "mean_sound_speed_km_per_s": 2.4, "debye_temperature_K": 296, "minimum_lattice_thermal_conductivity_W_per_m_K": 0.78}, "ground_state": {"method": "r²SCAN", "program": "dft", "energy_above_hull_meV_per_atom": 0, "magnetic_order": "none"}, "notes_on_the_results": {"notes": ["The remaining notes are on the crystal's structure and ground state.", "Learned potentials relaxed some other structures of this formula and put them higher, and DFT didn't calculate them, so one may still be lower."]}, "run_times": {"this_property": ["r²SCAN relaxation in a fixed cell for the elastic constants, 7 runs (22 atoms, 72 k-points): from 24 s to 34 s (both of those: 6 steps) on 16 vCPUs (AMD EPYC), summing to 3.3 min.", "r²SCAN relaxation in a fixed cell for the elastic constants, 5 runs (22 atoms, 72 k-points): from 69 s to 4.0 min (both of those: 6 steps) on 4 vCPUs (Intel Xeon), summing to 11 min.", "r²SCAN relaxation in a fixed cell for the elastic constants (22 atoms, 72 k-points, 3 steps): 3 s on one H100 GPU.", "Together these used 96 vCPU-minutes and 3 s of an H100."]}}